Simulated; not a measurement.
{"property": "capture of carriers at a defect's level", "host": "hexagonal La₂O₃", "formula": "La2O3", "space_group": "P-3m1", "defect": "Zn on a site of La", "symbol": "Zn_La", "level": "(0/-1)", "series": ["Capture at the levels of Zn_La in hexagonal La₂O₃", "Capture at the (0/-1) level of Zn_La in hexagonal La₂O₃, alone and with a neighbouring defect", "Capture at the (0/-1) level of defects on a site of La in hexagonal La₂O₃", "Capture at the (0/-1) level of Zn on a cation's site, in several hosts"], "method": "Every value is calculated by DFT, and not measured, in our plane-wave PAW DFT code. Each is under its method's name: the screened hybrid HSE06; DD-r²SCAN, which is r²SCAN with a share of 1/ε∞ = 0.225 of unscreened exact exchange; the middle-range hybrid HISS; or plain r²SCAN, whose gap is too narrow. The cell has 120 sites, on r²SCAN's lattice, with one mean-value k-point and smooth cutoffs centred on 510 eV (HSE06 and HISS) and 540 eV (DD-r²SCAN and r²SCAN). Each charge's start came from a search of many sites, shapes and spins in r²SCAN and HSE06. HSE06 relaxed those starts. To find two states that a downhill path joins, one charge's structure is then given the other charge and relaxed. Each method relaxed both states at those spins, and followed each along the line through the minima, with closed shells kept unpolarised. Lower electronic states were searched for at both minima's structures, and not at the other points. The points take a looser SCF tolerance than the default, which moved a test's energy by under 0.2 meV. Where the carrier leaves its orbital on the defect, the difference of the two curves is extended as a straight line. Levels have Kumagai and Oba's correction (Phys. Rev. B 89, 195205), and count from that method's own band edges. The ions beyond the cell are added, as a second vibration that a point charge displaces, to the relaxation energies, Huang–Rhys factors, light, barriers and cross-sections. Cross-sections follow Alkauskas, Yan and Van de Walle (Phys. Rev. B 90, 075202), on each method's anharmonic curves. All take HSE06's electron–phonon coupling with the bands within 26 meV of the edge, uncorrected for the cell's charge, and a point charge's Sommerfeld factor at HSE06's harmonic mean mass. That analysis is by our own code. There is no spin–orbit coupling, dispersion term, vibrational entropy or narrowing of the gap by vibrations.", "lab_check": {"result": "This kind missed most of the marks that were set before it was compared with measurements. Only its levels passed. The figures are HSE06's, mostly for Si, Ge and GaN, and no gate oxide or silicon nitride was checked.", "levels": "Passed in HSE06 and DD-r²SCAN, and missed in the other two. 55 of 57 were found, and missed by 0.13 eV on average (10% of the gap), and by up to 0.67. DD-r²SCAN's missed by 0.13, HISS's by 0.18 and r²SCAN's by 0.28. Differences within a host missed by 0.14 eV, which is 90% of their mean size, though those over 0.2 eV had the right sign in 93% of pairs. The only three in oxides (Ga₂O₃ and ZnO) were all about 0.4 eV too shallow (34 to 71% of their depth). HSE06's gaps of GaN and AlN are 8% too narrow, and the other hybrids' 5 to 16% too wide. Oxides' gaps may be further off.", "relaxation_energies": "Missed. 20 were too large by 0.17 eV on average (53% of the measured mean), as an offset and not a factor, and the other hybrids' were larger still. In GaN about 0.07 eV of that comes from how the measured ones are defined. Changes within a host were good to 28%, and those over 0.1 eV had the right sign in 96% of pairs. Ten phonon energies were 37% too low, largely as they leave out the ions beyond the cell.", "light": "Missed. All 16 energies were too low, by 0.45 eV on average (17%; DD-r²SCAN's missed by 12% and HISS's by 11%) and by up to 1.3 in ZnO, though changes over 0.2 eV within a host all had the right sign. Ten widths in GaN were within 11% on average, but their order was unreliable.", "cross_sections": "Missed badly. 30 of 44 got a value. The 16 that release under three times their relaxation energy were off by a median factor of 10, and by up to 10⁵. The other 14 were off by a median factor of about 6,000, and by up to 10¹⁰ or more, nearly all too low, as were all 7 at attractive centres.", "barriers": "Missed. The cross-sections' own had a value for only 11, which missed by 0.02 eV on average, or as much as their size. Of the 16 classical barriers on the curves, 8 were under 0.1 eV, and the rest were 0.12 to 2.3 eV. So a high barrier or a small cross-section here doesn't show that the real capture is slow."}, "known_error": "A random sample, of 69 levels of 25 defects, was repeated in HSE06 in a cell about twice as large, at one k-point. In gaps over 2 eV the levels moved by 0.3% of the gap on average, the relaxation energies by 1.5% of their mean and the barriers by 5% of theirs. In narrower gaps those were 1.3%, 7% and 27%, the last mostly in a few cases. Cross-sections typically moved under twofold, but at worst by over 10⁵ (in Ge). By the later, fuller set of those repeats, about one in nine distances between the minima, and one in seven Huang–Rhys factors, moved by 10% or more. Searching 26 crossings in all coordinates changed their barriers by about 20% of their mean, and lowered 5 by over 0.1 eV. In a small cell, VASP's HSE06 repeated 172 sums of the two relaxation energies to 0.3% of their mean in the wider gaps, and to 0.5% in the narrower. In one more it ended in another electronic state, and was 55% higher. A barrier that rests on an extended curve is rough. Searching 47 defects again, with three times the random moves, found a state that was over 0.1 eV lower at 5 of their 154 stable charges (3%), all in oxides.", "definitions": "Q is the mass-weighted distance along the straight line from the higher charge's minimum (x = 0) to the lower's (x = 1). A charge's relaxation energy is its energy at the other's structure above its own minimum. Its phonon energy is from the cell's curvature along Q about that minimum, and its Huang–Rhys factor counts the phonons in its relaxation. A barrier on the curves is the least classical energy at which the two states meet, with the carrier at its band's edge. Tunnelling or a crossing off the line can make a real activation energy far lower, and a repulsive centre's field adds to it. Marcus's is (released − λ)²/4λ, for the mean relaxation energy λ, where the two are within twofold. A capture is inverted if it releases more than the final charge's relaxation energy. Light's energies are vertical ones, between the level and that band's edge. They're given where they lie in the gap and both charges keep the carrier on the defect, and don't show that it glows. A width is at half height, for a Gaussian. It takes one vibration along the line for all those in the cell, and so is narrower than they would give wherever soft and stiff ones both take part. A cross-section is for direct capture by many phonons alone, into one final structure, and is the coefficient over √(3kT/m), with the density-of-states mass. It leaves out capture through excited or hydrogen-like states, other vibrations, Auger capture and light, so a real one can be far larger. The carrier is taken to be in its band, though many oxides trap holes by themselves. A host's atom between the sites, with an empty site beside it, has sometimes just swung aside by about 1 Å, with its bonds whole. A small v is a vacancy.", "notes_with_values_in_HSE06_unless_they_name_another_method": ["In this host HSE06 traps a hole with no defect, about 0.29 eV from its band's edge. So a defect binds one only by as much as its level is deeper than that.", "Some of these results are doubtful; see the notes after them."], "band_gap_eV": {"HSE06": 5.24, "DD-r²SCAN": 6.03, "HISS": 5.89, "r²SCAN": 4.23}, "level_above_valence_band_eV": {"HSE06": 0.76, "DD-r²SCAN": 1.31, "HISS": 1.33, "r²SCAN": 0.13}, "distance_between_the_minima_u½Å": {"HSE06": 3.64, "DD-r²SCAN": 3.6, "HISS": 3.66, "r²SCAN": 2.77}, "longest_move_of_an_atom_Å": {"HSE06": 0.25, "DD-r²SCAN": 0.23, "HISS": 0.24, "r²SCAN": 0.13}, "part_of_each_relaxation_energy_from_ions_beyond_the_cell_eV": 0.31, "states": [{"charge": 0, "net_spin_μB": 1, "structure_in_HSE06": "One Zn lies 0.75 Å from a 7-fold site of La, with 4 O at 1.99 to 2.11 Å.", "relaxation_is_a_rough_one_from_an_extended_curve_in": "HSE06 and r²SCAN", "relaxation_energy_eV": {"HSE06": 0.97, "DD-r²SCAN": 1.06, "HISS": 1.14, "r²SCAN": 0.63}, "phonon_energy_meV": {"HSE06": 21, "DD-r²SCAN": 22, "HISS": 23, "r²SCAN": 15}, "Huang_Rhys_factor": {"HSE06": 36.0, "DD-r²SCAN": 38.0, "HISS": 41.0, "r²SCAN": 26.0}}, {"charge": -1, "net_spin_μB": 0, "structure_in_HSE06": "One Zn lies 0.77 Å from a 7-fold site of La, with 4 O at 2.00 to 2.13 Å.", "relaxation_energy_eV": {"HSE06": 1.16, "DD-r²SCAN": 1.2, "HISS": 1.25, "r²SCAN": 0.79}, "phonon_energy_meV": {"HSE06": 24, "DD-r²SCAN": 25, "HISS": 25, "r²SCAN": 23}, "Huang_Rhys_factor": {"HSE06": 40.0, "DD-r²SCAN": 40.0, "HISS": 42.0, "r²SCAN": 26.0}}], "electron_capture": {"reaction": "Zn_La(0) + e⁻ → Zn_La(-1)", "centre": "neutral", "energy_released_eV": {"HSE06": 4.48, "DD-r²SCAN": 4.72, "HISS": 4.56, "r²SCAN": 4.09}, "barrier_on_the_curves_eV": {"HSE06": "over 2.5", "DD-r²SCAN": "over 2.5", "r²SCAN": "over 2.5"}, "Marcus's_barrier_eV": {"HSE06": "over 2.5", "DD-r²SCAN": "over 2.5", "HISS": 2.37, "r²SCAN": "over 2.5"}, "emitted_light_eV": {"HSE06": 3.32, "DD-r²SCAN": 3.53, "HISS": 3.31, "r²SCAN": 3.3}, "its_width_at_0_K_eV": {"HSE06": 0.47, "DD-r²SCAN": 0.47, "HISS": 0.48, "r²SCAN": 0.45}, "absorbed_light_that_frees_the_carrier_eV": {"DD-r²SCAN": 5.78, "HISS": 5.7}, "doubts_on_the_cross_section": "In HSE06 the capture releases over three times its relaxation energy, where one vibration gives far too little, and other routes usually take over.", "direct_multiphonon_cross_section_at_300_K_cm²": {"HSE06": "under 1e-24", "DD-r²SCAN": "under 1e-24", "HISS": "under 1e-24", "r²SCAN": "under 1e-24"}, "in_HSE06": {"coupling_eV_per_u½Å": 0.0089, "coupling_taken_at": "Zn_La(0)", "Sommerfeld_factor_at_300_K": 1.0}}, "hole_capture": {"reaction": "Zn_La(-1) + h⁺ → Zn_La(0)", "centre": "attractive", "energy_released_eV": {"HSE06": 0.76, "DD-r²SCAN": 1.31, "HISS": 1.33, "r²SCAN": 0.13}, "barrier_rests_on_an_extended_curve_in": "HSE06, DD-r²SCAN, HISS and r²SCAN", "barrier_on_the_curves_eV": {"HSE06": 0.01, "DD-r²SCAN": 0.02, "HISS": 0.01}, "Marcus's_barrier_eV": {"HSE06": 0.02, "DD-r²SCAN": 0.01, "HISS": 0.0, "r²SCAN": 0.12}, "emitted_light_eV": {"DD-r²SCAN": 0.25, "HISS": 0.19}, "absorbed_light_that_frees_the_carrier_eV": {"HSE06": 1.92, "DD-r²SCAN": 2.5, "HISS": 2.58, "r²SCAN": 0.93}, "doubts_on_the_cross_section": "A value over 1.9e-14 cm² passes what s-wave scattering allows at 300 K, so it only shows that the capture is very fast.", "direct_multiphonon_cross_section_at_300_K_cm²": {"HSE06": 3.9e-14, "DD-r²SCAN": 4.1e-14, "HISS": 5.2e-14, "r²SCAN": 7.7e-16}, "its_range_among_the_hybrids_in_decades": 0.1, "in_HSE06": {"coupling_eV_per_u½Å": 0.012, "coupling_taken_at": "Zn_La(0)", "Sommerfeld_factor_at_300_K": 8.5, "coefficient_at_300_K_cm³_per_s": 3e-07, "cross_section_cm²": {"150 K": 8.2e-14, "450 K": 2.5e-14}, "its_activation_energy_near_300_K_eV": -0.03}}, "agreement_between_methods": {"the_level_lies": {"in the gap's lower half": "HSE06, DD-r²SCAN, HISS and r²SCAN"}, "the_lower_barrier_on_the_curves_is": {"the hole's": "HSE06, DD-r²SCAN, HISS and r²SCAN"}, "the_electron's_capture_is": {"inverted": "HSE06, DD-r²SCAN, HISS and r²SCAN"}, "the_hole's_capture_is": {"not inverted": "HSE06 and r²SCAN", "inverted": "DD-r²SCAN and HISS"}, "range_of_λ_among_the_hybrids_as_percent_of_its_mean": 11}, "atoms_in_HSE06": {"orbital_that_takes_the_carrier": "By Löwdin's projections at x = 0.5 and one k-point, which can make like atoms differ, it has 72% on O5 (mostly p) and 6% on La8 (mostly d), and 6% on the half of the atoms that is furthest from the defect.", "bonds_and_near_distances_that_change_most_Å_from_0_to_-1": ["La8–O5 2.703 → 2.409", "O5–La5 2.752 → 2.574", "O5–La4 2.751 → 2.574", "La6–O7 2.701 → 2.823", "La7–O6 2.701 → 2.822", "La8–O10 2.310 → 2.426"], "columns": "atom | place at x = 0, in Å from the defect's middle | move to x = 1, in Å | moments at x = 0 and 1, in μB | Bader charges likewise", "nearest_atoms": ["Zn1 | 0.00 0.00 0.00 | 0.00 0.00 -0.02 | 0.00 0.00 | 1.29 1.29", "O1 | 0.00 -1.99 0.07 | 0.00 -0.01 -0.03 | 0.00 0.00 | -1.38 -1.39", "O2 | 1.71 1.04 0.11 | 0.02 -0.05 -0.06 | 0.03 0.00 | -1.37 -1.39", "O3 | -1.71 1.04 0.11 | -0.02 -0.05 -0.06 | 0.03 0.00 | -1.37 -1.39", "O4 | 0.00 0.01 -2.11 | 0.00 -0.01 -0.04 | 0.00 0.00 | -1.40 -1.40", "O5 | 0.00 2.38 2.33 | 0.00 0.24 0.01 | 0.83 0.00 | -0.87 -1.45", "La1 | 0.00 -2.29 -2.42 | 0.00 -0.01 -0.01 | 0.00 0.00 | 2.13 2.13", "O6 | 2.26 -1.27 2.39 | -0.02 -0.04 -0.04 | 0.00 0.00 | -1.45 -1.45", "O7 | -2.26 -1.27 2.39 | 0.02 -0.04 -0.04 | 0.00 0.00 | -1.45 -1.45", "La4 | -1.98 3.38 0.70 | 0.09 -0.06 0.03 | 0.00 0.00 | 2.14 2.14", "La5 | 1.98 3.38 0.70 | -0.09 -0.06 0.03 | 0.00 0.00 | 2.14 2.14", "La6 | -2.02 1.05 3.75 | 0.05 0.09 -0.02 | 0.00 0.00 | 2.15 2.15", "La7 | 2.02 1.05 3.75 | -0.05 0.08 -0.02 | 0.00 0.00 | 2.15 2.15", "O8 | -1.92 3.37 4.37 | -0.07 0.04 0.08 | 0.02 0.00 | -1.40 -1.40", "O9 | 1.92 3.37 4.37 | 0.07 0.04 0.08 | 0.02 0.00 | -1.40 -1.40", "La8 | 0.00 4.65 3.79 | 0.00 -0.10 -0.02 | 0.03 0.00 | 2.13 2.13", "O10 | 0.00 6.87 4.43 | 0.00 0.02 0.01 | 0.01 0.00 | -1.39 -1.41"]}, "curves_in_HSE06": {"columns": "x | Q in u½Å | the cell's energy in eV above its own minimum, of Zn_La(0) | of Zn_La(-1). Brackets mark a point that the curve leaves out, as one charge's electrons are changing their state there or before it, and a dash one that wasn't obtained.", "points": ["-1.88 | -6.85 | 2.601 | 6.122", "-1.38 | -5.03 | 1.400 | 4.321", "-0.90 | -3.29 | 0.601 | 2.867", "-0.44 | -1.62 | 0.144 | 1.712", "0.00 | 0.00 | 0.000 | 0.856", "0.25 | 0.91 | 0.045 | 0.493", "0.50 | 1.82 | 0.175 | 0.225", "0.75 | 2.73 | 0.378 | 0.058", "1.00 | 3.64 | (0.589) | 0.000", "1.39 | 5.07 | (0.743) | 0.153", "1.77 | 6.45 | – | 0.618", "2.14 | 7.80 | – | 1.419", "2.51 | 9.16 | – | 2.620"]}, "host_crystal": {"primitive_cell_Å": ["3.9352 0.0000 0.0000", "-1.9676 3.4080 0.0000", "0.0000 0.0000 6.1270"], "supercell_matrix": [[2, 4, 0], [2, -2, 0], [-1, -2, -2]], "nearest_image_Å": 13.6, "means_over_directions_in_r²SCAN": {"optical_permittivity": 4.45, "static_permittivity": 26.2, "mean_longitudinal_optical_phonon_meV": 64}, "masses_of_one_band_and_valley_in_HSE06": {"electron": {"density_of_states": 1.0, "harmonic_mean": 1.0}, "hole": {"density_of_states": 2.3, "harmonic_mean": 1.9}}}, "notes_on_the_results": {"notes_with_values_in_HSE06_unless_they_name_another_method": ["The search for starts, in HSE06 or r²SCAN, met a state well under its own lowest Zn_La(0), at this charge or another, in which the host had rearranged further or another defect had formed. That state wasn't taken as a start.", "With no defect, this host traps two holes in HSE06 as an O–O bond, and this level is little deeper than that, if at all. "]}, "run_times": ["HSE06 relaxation and search for lower electronic states in our DFT code, 3 runs (120 atoms): 21 to 42 s each on one H100.", "HSE06 in our DFT code: both charges' relaxations, the points of both curves, and the searches for lower electronic states (120 atoms): 206 s on one H100.", "HSE06 relaxation of the perfect supercell, and band edges in the primitive cell, in our DFT code (120 atoms): 19 s on one H200.", "HSE06 electron–phonon couplings with the band edges in our DFT code (120 atoms): 208 s on one H100.", "DD-r²SCAN in our DFT code: both charges' relaxations, the points of both curves, and the searches for lower electronic states (120 atoms): 237 s on one H100.", "DD-r²SCAN relaxation of the perfect supercell, and band edges in the primitive cell, in our DFT code (120 atoms): 19 s on one H200.", "HISS in our DFT code: both charges' relaxations, the points of both curves, and the searches for lower electronic states (120 atoms): 247 s on one H100.", "HISS relaxation of the perfect supercell, and band edges in the primitive cell, in our DFT code (120 atoms): 31 s on one H200.", "r²SCAN in our DFT code: both charges' relaxations, the points of both curves, and the searches for lower electronic states (120 atoms): 1,135 s on 32 vCPUs (AMD EPYC).", "r²SCAN relaxation of the perfect supercell, and band edges in the primitive cell, in our DFT code (120 atoms): 18 s on 32 vCPUs (AMD EPYC)."]}